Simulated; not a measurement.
{"material": "amorphous SiO₂/largely crystalline HfO₂ with an oxide layer of 75% B and 25% Ce", "family": "dipole layers between amorphous silica and largely crystalline hafnia", "design": {"dopant": "B", "codopant": "Ce", "share": 25}, "added_cations_1e14_per_cm2": {"B": 5.44, "Ce": 1.81}, "method": "Learned potentials made this structure. NEP89 quenched the two films, and PET-MAD relaxed them, and then, with every mass set to 25 u, melted the middle of the stack at 5000 K, held it at 3200 K for 4.5 ps, cooled it to 1400 K in 9 ps and then to 100 K, and relaxed it. r²SCAN at 500 eV (PAW, Γ point, dipole correction) then relaxed it for up to 12 steps, towards 0.12 eV/Å. Atoms tagged 0 stayed where the potentials put them, and those tagged 2 moved as one body. The undoped stacks' and crystalline oxides' values were calculated beforehand in the DFT code, with the same PAW files. A threshold shift is the vacuum step of a blank, which is the same stack with a layer of HfO₂, less this stack's.", "check_against_measurements": "This method missed its check: for six elements, differences between mean shifts were 0.32 V off, where 0.25 was allowed and predicting no change gives 0.44. That supports a large change's direction, and not its size. The other quantities are unchecked. No measured shift was compared for B. No measured shift was compared for Ce.", "limits": "There is no silicon channel, gate metal or fixed charge, and the layer was put at the interface by hand. The potentials have no explicit long-range electrostatics. PET-MAD's energies favour large dipoles more than r²SCAN's do, so it probably exaggerates differences between layers. The slab's free faces can set its gap. The melt's height is fixed by an assumed volume for each oxide, which the added thickness mostly repeats.", "note": "This is one small glass. Its step scatters from glass to glass by 0.6 to 1.2 V, depending on the layer, so only the mean of many is a prediction. A state's shares are as the DFT code divides it among the atoms, and another division would give other shares.", "zero_of_the_shifts": "The blank only adds HfO₂ to HfO₂, which should shift nothing, yet its vacuum step lies 0.26 ± 0.05 V from that of the stack with no layer, for an unknown cause. So the zero of these shifts is unsure by about that much, and those from the blank were mostly more negative than the measured ones.", "threshold_shift_of_all_cells_V": {"mean": -0.508, "standard_error": 0.073, "cells": 122, "mean_from_the_stack_with_no_layer": -0.241}, "r2SCAN": {"vacuum_step_hafnia_less_silica_eV": -1.781, "slab_gap_eV": 2.045, "highest_filled_state_shares": {"O": 0.93, "Si": 0.03, "Hf": 0.0, "Ce": 0.04, "B": 0.0}, "lowest_empty_state_shares": {"O": 0.05, "Si": 0.0, "Hf": 0.0, "Ce": 0.95, "B": 0.0}, "threshold_shift_V": 0.865, "largest_force_left_eV_per_angstrom": 0.096, "dopants": {"B": {"effective_coordination_number": 2.98, "oxygen_bond_angstrom": 1.364, "share_of_its_oxygens_on_Si": 0.41, "share_of_its_oxygens_on_Hf": 0.47}, "Ce": {"effective_coordination_number": 4.57, "oxygen_bond_angstrom": 2.211, "share_of_its_oxygens_on_Si": 0.44, "share_of_its_oxygens_on_Hf": 0.44}}, "Si_O_Si_bridges": 41, "oxygens_on_one_Si": 14, "O_O_bonds": 0}, "structure_from_the_learned_potentials": {"cell_angstrom": [10.5, 10.5, 29.0], "elements": "O O O O O O O O O O Si O O Si O Si O Si Si Si O O Si O Si Si O O O O O O O O O Si Si Si Si O O O O Si Si Si Si O O O O O O Si O Si Si Si O Si Si O O O Si O O O O O O O O O Hf O O Hf O O O O Hf Hf O Hf Hf O O O O O O O Hf Hf Hf O O O Hf O O O O Hf O O O O O Hf Hf O O O O Hf O O O Hf Hf O O Hf Hf O O O Hf O Hf O O Hf Hf O Hf O Hf O O O Ce O O B O O O O O O B B B B O O O O B Ce O", "tags": "111111010110011001101100110001111110100000001100101011010100010101000000212212122222111121121111122112211112221212222211212122112222211111212211111111111111111111111", "positions_angstrom": [[2.09, 5.926, 15.579], [4.75, 5.014, 14.89], [8.97, 10.033, 10.718], [1.045, 0.091, 10.417], [10.138, 3.927, 10.502], [9.08, 4.165, 15.205], [4.453, 9.65, 6.851], [9.265, 0.517, 13.178], [8.537, 1.467, 6.402], [9.47, 6.333, 11.239], [5.724, 6.23, 15.378], [7.376, 3.233, 5.089], [0.946, 4.693, 7.091], [3.482, 5.265, 11.644], [5.565, 0.117, 10.605], [6.876, 3.673, 9.012], [5.668, 2.308, 6.614], [4.239, 3.827, 13.905], [1.176, 3.426, 10.516], [7.638, 4.477, 6.13], [7.639, 4.645, 10.077], [6.968, 2.113, 9.509], [7.037, 1.801, 5.874], [3.736, 7.984, 8.91], [0.235, 0.68, 13.871], [10.176, 10.205, 9.645], [4.227, 7.091, 6.503], [0.634, 2.072, 6.682], [2.06, 8.692, 6.984], [9.059, 8.402, 12.794], [1.017, 7.653, 12.575], [4.252, 5.883, 10.397], [2.617, 3.638, 14.121], [8.847, 1.978, 15.972], [9.741, 6.228, 13.916], [10.15, 5.696, 7.115], [10.004, 7.114, 12.589], [1.544, 3.213, 7.42], [5.978, 0.838, 9.261], [6.539, 0.26, 5.497], [0.088, 8.867, 8.816], [5.784, 6.479, 8.479], [7.687, 3.846, 7.628], [4.573, 2.698, 7.74], [5.652, 9.364, 11.602], [4.908, 7.132, 9.665], [0.469, 8.68, 7.234], [9.09, 5.178, 5.989], [5.809, 8.026, 10.672], [5.279, 3.87, 8.654], [4.336, 9.216, 12.498], [10.352, 9.984, 6.459], [4.418, 4.11, 12.331], [8.562, 9.821, 12.289], [9.738, 0.863, 8.589], [8.773, 5.76, 15.108], [5.798, 6.813, 6.872], [9.193, 5.197, 10.118], [4.536, 1.378, 8.696], [9.944, 0.983, 6.989], [3.575, 8.362, 7.321], [6.957, 9.76, 12.509], [6.461, 5.6, 6.043], [2.109, 4.621, 11.069], [6.073, 9.755, 6.714], [1.333, 0.13, 12.762], [9.519, 5.755, 8.608], [6.605, 8.215, 6.562], [3.15, 3.108, 7.079], [6.627, 10.364, 8.129], [1.504, 2.949, 9.008], [10.481, 7.232, 6.717], [4.554, 1.105, 22.094], [1.423, 2.154, 11.502], [1.051, 7.826, 23.483], [1.049, 9.08, 21.9], [7.868, 7.145, 19.267], [6.3, 5.242, 22.383], [0.702, 2.211, 14.12], [1.054, 6.355, 22.095], [6.3, 3.867, 23.853], [8.047, 9.082, 21.9], [9.801, 5.244, 22.383], [4.553, 2.575, 23.485], [5.899, 6.119, 17.002], [0.942, 3.779, 19.836], [9.182, 0.25, 16.728], [7.7, 9.712, 15.922], [8.05, 6.358, 22.093], [9.954, 5.109, 20.308], [6.002, 2.452, 19.674], [1.054, 3.829, 21.903], [8.215, 3.988, 18.504], [9.523, 8.998, 17.976], [2.155, 10.187, 16.574], [1.024, 0.642, 19.622], [4.598, 9.717, 19.545], [2.803, 1.427, 23.911], [2.8, 3.868, 23.861], [0.671, 0.769, 17.698], [7.995, 2.457, 19.643], [9.796, 1.428, 23.91], [2.803, 6.679, 23.911], [6.382, 10.311, 20.322], [4.127, 7.752, 19.533], [5.913, 6.778, 18.794], [7.218, 6.128, 14.749], [6.3, 9.119, 23.858], [8.051, 1.11, 22.085], [4.551, 6.357, 22.092], [3.847, 10.183, 17.724], [9.798, 10.492, 22.384], [4.442, 3.605, 19.727], [6.3, 6.676, 23.91], [9.801, 6.678, 23.909], [4.557, 9.081, 21.898], [4.548, 3.83, 21.902], [2.8, 10.493, 22.383], [2.842, 10.424, 20.291], [9.821, 10.171, 20.302], [1.05, 1.105, 22.1], [2.199, 7.131, 19.578], [4.552, 7.826, 23.483], [1.395, 9.07, 18.642], [2.801, 9.119, 23.852], [8.051, 2.576, 23.479], [2.341, 4.34, 16.814], [3.933, 4.14, 17.893], [8.051, 3.834, 21.897], [6.306, 1.425, 23.908], [8.05, 7.827, 23.484], [9.799, 3.87, 23.854], [6.303, 10.49, 22.382], [2.624, 5.267, 20.225], [1.879, 8.237, 16.053], [9.194, 5.726, 18.479], [8.038, 9.344, 19.575], [5.738, 5.232, 20.057], [1.051, 2.578, 23.487], [3.399, 10.127, 15.065], [2.802, 5.24, 22.388], [9.796, 9.12, 23.855], [10.161, 2.254, 19.911], [2.089, 2.468, 16.059], [5.618, 9.708, 16.009], [6.946, 3.243, 15.287], [2.483, 2.486, 19.689], [8.29, 3.114, 15.513], [9.157, 6.307, 16.586], [3.348, 6.396, 12.779], [5.89, 1.288, 16.164], [4.952, 2.459, 14.355], [6.184, 8.848, 18.336], [0.305, 10.376, 15.284], [1.805, 2.707, 14.734], [1.301, 0.803, 11.534], [2.131, 6.967, 16.433], [0.153, 8.47, 18.501], [2.508, 6.612, 17.73], [4.993, 7.665, 15.093], [0.164, 7.213, 19.049], [0.716, 4.53, 17.97], [5.945, 2.31, 15.299], [2.824, 8.234, 13.625], [8.17, 0.734, 18.532]]}, "structure_after_r2SCAN": {"cell_angstrom": [10.5, 10.5, 29.0], "elements": "O O O O O O O O O O Si O O Si O Si O Si Si Si O O Si O Si Si O O O O O O O O O Si Si Si Si O O O O Si Si Si Si O O O O O O Si O Si Si Si O Si Si O O O Si O O O O O O O O O Hf O O Hf O O O O Hf Hf O Hf Hf O O O O O O O Hf Hf Hf O O O Hf O O O O Hf O O O O O Hf Hf O O O O Hf O O O Hf Hf O O Hf Hf O O O Hf O Hf O O Hf Hf O Hf O Hf O O O Ce O O B O O O O O O B B B B O O O O B Ce O", "tags": "111111010110011001101100110001111110100000001100101011010100010101000000212212122222111121121111122112211112221212222211212122112222211111212211111111111111111111111", "positions_angstrom": [[1.708, 5.733, 15.497], [4.436, 4.833, 14.884], [8.87, 9.946, 10.663], [0.945, 0.083, 10.456], [10.048, 3.858, 10.454], [8.74, 3.956, 15.12], [4.453, 9.65, 6.851], [9.056, 0.441, 13.117], [8.537, 1.467, 6.402], [9.419, 6.281, 11.226], [5.421, 6.04, 15.355], [7.376, 3.233, 5.089], [0.946, 4.693, 7.091], [3.372, 5.211, 11.591], [5.542, 0.066, 10.574], [6.876, 3.673, 9.012], [5.668, 2.308, 6.614], [3.917, 3.662, 13.892], [1.095, 3.397, 10.499], [7.638, 4.477, 6.13], [7.595, 4.663, 10.076], [6.964, 2.112, 9.522], [7.037, 1.801, 5.874], [3.736, 7.984, 8.91], [-0.01, 0.566, 13.852], [10.113, 10.18, 9.636], [4.227, 7.091, 6.503], [0.634, 2.072, 6.682], [2.06, 8.692, 6.984], [8.979, 8.342, 12.777], [0.87, 7.465, 12.735], [4.193, 5.784, 10.346], [2.302, 3.521, 14.208], [8.517, 1.77, 15.927], [9.416, 6.08, 13.894], [10.15, 5.696, 7.115], [9.838, 6.993, 12.633], [1.544, 3.213, 7.42], [5.978, 0.838, 9.261], [6.539, 0.26, 5.497], [0.088, 8.867, 8.816], [5.784, 6.479, 8.479], [7.687, 3.846, 7.628], [4.573, 2.698, 7.74], [5.531, 9.312, 11.573], [4.856, 7.063, 9.655], [0.469, 8.68, 7.234], [9.09, 5.178, 5.989], [5.711, 7.941, 10.708], [5.279, 3.87, 8.654], [4.207, 9.213, 12.469], [10.352, 9.984, 6.459], [4.138, 3.964, 12.33], [8.427, 9.721, 12.222], [9.738, 0.863, 8.589], [8.449, 5.554, 15.059], [5.798, 6.813, 6.872], [9.155, 5.168, 10.091], [4.536, 1.378, 8.696], [9.944, 0.983, 6.989], [3.575, 8.362, 7.321], [6.84, 9.633, 12.482], [6.461, 5.6, 6.043], [1.961, 4.647, 11.037], [6.073, 9.755, 6.714], [1.162, 0.099, 12.788], [9.519, 5.755, 8.608], [6.605, 8.215, 6.562], [3.15, 3.108, 7.079], [6.627, 10.364, 8.129], [1.504, 2.949, 9.008], [10.481, 7.232, 6.717], [4.149, 0.753, 22.057], [1.335, 2.15, 11.528], [0.646, 7.474, 23.447], [0.644, 8.728, 21.864], [7.484, 6.848, 19.226], [5.895, 4.89, 22.347], [0.385, 2.109, 14.12], [0.649, 6.003, 22.059], [5.895, 3.515, 23.817], [7.642, 8.73, 21.864], [9.396, 4.891, 22.347], [4.148, 2.222, 23.449], [5.578, 5.868, 16.974], [0.559, 3.471, 19.78], [8.864, 0.047, 16.7], [7.381, 9.51, 15.911], [7.646, 6.006, 22.057], [9.57, 4.794, 20.263], [5.611, 2.149, 19.646], [0.649, 3.477, 21.867], [7.822, 3.704, 18.466], [9.155, 8.741, 17.922], [1.836, 9.996, 16.566], [0.634, 0.34, 19.621], [4.206, 9.398, 19.544], [2.398, 1.075, 23.874], [2.396, 3.516, 23.825], [0.326, 0.524, 17.697], [7.609, 2.179, 19.613], [9.391, 1.076, 23.874], [2.398, 6.326, 23.875], [5.996, 9.993, 20.288], [3.735, 7.43, 19.49], [5.532, 6.476, 18.776], [6.898, 5.933, 14.701], [5.896, 8.766, 23.822], [7.646, 0.758, 22.048], [4.146, 6.005, 22.055], [3.496, 9.966, 17.747], [9.394, 10.14, 22.348], [4.047, 3.294, 19.684], [5.895, 6.324, 23.874], [9.396, 6.326, 23.873], [4.152, 8.729, 21.862], [4.143, 3.478, 21.866], [2.396, 10.14, 22.347], [2.44, 10.081, 20.272], [9.422, 9.851, 20.267], [0.645, 0.753, 22.064], [1.808, 6.808, 19.502], [4.148, 7.474, 23.447], [1.021, 8.786, 18.592], [2.396, 8.767, 23.816], [7.646, 2.224, 23.443], [1.996, 4.136, 16.732], [3.543, 3.908, 17.873], [7.646, 3.482, 21.861], [5.901, 1.073, 23.872], [7.645, 7.475, 23.448], [9.394, 3.518, 23.818], [5.898, 10.138, 22.346], [2.226, 4.957, 20.183], [1.608, 8.054, 16.016], [8.825, 5.433, 18.434], [7.651, 9.045, 19.515], [5.355, 4.92, 20.028], [0.646, 2.226, 23.451], [3.155, 9.944, 15.105], [2.397, 4.888, 22.352], [9.391, 8.767, 23.819], [9.765, 1.953, 19.882], [1.799, 2.198, 16.049], [5.298, 9.524, 16.065], [6.632, 2.98, 15.103], [2.104, 2.174, 19.683], [7.964, 2.886, 15.407], [8.808, 6.059, 16.556], [3.303, 6.364, 12.701], [5.532, 1.119, 16.141], [4.562, 2.254, 14.324], [5.789, 8.546, 18.31], [0.036, 10.222, 15.243], [1.505, 2.524, 14.746], [1.178, 0.802, 11.571], [1.784, 6.761, 16.353], [-0.226, 8.197, 18.445], [2.14, 6.351, 17.651], [4.703, 7.483, 15.097], [-0.223, 6.933, 18.992], [0.371, 4.254, 17.92], [5.597, 2.096, 15.22], [2.701, 8.155, 13.589], [7.795, 0.461, 18.487]]}, "run_times": ["melt and quench of 2 cells with the learned potential PET-MAD, 64 runs (165 atoms): 2,127 to 4,550 s each on 4 vCPUs (AMD EPYC, Intel Xeon).", "r²SCAN relaxation, 126 runs (165 atoms): 375 to 9,217 s each on 16 vCPUs (AMD EPYC, Intel Xeon).", "HSE06 single point, 3 runs (165 atoms): 893 to 955 s each on 16 vCPUs (Intel Xeon).", "r²SCAN relaxation, with no result as it passed its time limit: 21,604 s on 16 vCPUs (Intel Xeon)."]}